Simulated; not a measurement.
{"formula": "CaRuSn4", "space_group": "I4/mcm", "property": "optical response and colour of a metal", "method": {"name": "r²SCAN", "program": "dft", "known_error": "In our tests on 21 metals, its reflectance near 633 nm missed the measured one by 4 percentage points in the median, but by 19 to 28 in copper, TiN and AuAl₂, and in an earlier test by 38 in VN."}, "notes": ["The spectrum is that of independent particles, without local fields or spin–orbit coupling. The free electrons' damping isn't calculated, but taken as 0.1 eV. The transitions between bands are smeared by 0.1 eV, and their lifetimes, which would smooth peaks and dips, are left out.", "A reflectance is a flat surface's at normal incidence, and the colour is that of its mirror reflection in daylight. They and ε are means over polarisations. The film is free-standing and has that mean ε, and the sunlight is AM1.5G. The sphere is far smaller than the wavelength, and a value for a range is a mean over photon energy. The dip is the lowest clear local minimum from 390 to 750 nm, and its place is only rough.", "The lowest plasmon is taken as the first energy at which ε₁ rises through zero with an ε₂ under 2, or under 5 if that zero is sharp. The strongest peak of energy loss can lie far higher. Over 8 eV ε₁ often grazes zero, so the plasmon can be many eV wide, and another zero could have counted. Its energy hasn't been tested against measurement."], "values": {"unscreened_plasma_energy_of_free_electrons_eV": 2.08, "least_unscreened_plasma_energy_over_polarisations_eV": 1.69, "polarisation_of_plasmon_and_onset": "along c", "lowest_plasmon_eV": 14.55, "interband_onset_eV": null, "reflectance_percent": {"450 nm": 44, "550 nm": 44, "633 nm": 54, "650 nm": 55}, "permittivity_at_633_nm": {"ε1": 4.1, "ε2": 21}, "dip_in_reflectance": {"wavelength_nm": 520, "reflectance_percent": 41}, "interband_ε2": {"0.5 eV": 51, "0.75 eV": 31, "1 eV": 29, "1.25 eV": 21, "1.5 eV": 19, "2 eV": 20, "3 eV": 20, "5 eV": 9.0}, "colour_CIELAB": {"L*": 74, "a*": 8, "b*": 2, "C*": 9}, "sunlight_absorbed_by_an_opaque_piece_percent": 46, "daylight_through_a_10_nm_film_percent": 27, "width_of_hyperbolic_range_eV": 0.0, "absorption_of_a_small_sphere_in_water_um2_per_um3": {"400 to 700 nm": 13, "700 to 1350 nm": 4.1}, "mean_interband_ε2_from_800_to_2500_nm": 27}, "structure": {"cell": {"a": 6.764, "c": 12.821}, "sites": [["Ca", "4c", 0, 0, 0], ["Ru", "4a", 0, 0, 0.25], ["Sn", "16l", 0.1564, 0.6564, 0.1557]], "relaxed_in": "r²SCAN", "starting_structure": "a guess, made by putting other elements into another crystal's structure, and relaxing or resizing it with learned potentials"}, "ground_state": {"method": "r²SCAN", "program": "dft", "energy_above_hull_meV_per_atom": 57, "magnetic_order": "none"}, "notes_on_the_results": {"notes": ["The free electrons' plasma energy is 2.08 eV (1.7 across c and 2.7 along c). The plasmon is given for light polarised along c, where the crystal conducts best. That polarisation's ε₁ first rises through zero at 0.18 eV, but with an ε₂ of 202 that is too damped to count as a plasmon. The lowest zero that is sharp, or has little loss, is the plasmon at 14.55 eV.", "Up to 8 eV, the mean ε₂ of the transitions between bands has a local peak of 20 at 3.0 eV. For light polarised along c, the ε₂ of the transitions between bands is already over 1 at 0.3 eV, the lowest energy that is looked at, so no onset is given. A clear window, in which it stays under 1 just above the plasmon, is looked for only where the plasmon lies under 5 eV.", "At 633 nm, by axis, ε is 8.2 + 27i across c and −4.2 + 8.7i along c. Depending on the polarisation, it reflects 55% across c and 53% along c, a contrast of 2 points.", "Between 0.5 and 5 eV, a small sphere of it in water absorbs with its most prominent peak at 2.16 eV, where its cross-section for each volume is 18 μm² per μm³ and ε is −1.7 + 6.1i for the polarisation that absorbs most. By 5 eV that cross-section has risen further, to 53. The sphere's plasmon needs ε₁ near −3.5 and a small ε₂.", "From 0.38 eV to 2.24 eV, ε₁ is negative for one polarisation and positive for another, and that is the widest of several such stretches. But to count as hyperbolic it has to be larger in size than ε₂ in both, and no such range is 0.05 eV wide. Within that stretch it comes nearest at 1.32 eV, where ε is 20 + 20i across c and −19 + 20i along c."]}, "run_times": {"this_property": ["r²SCAN single point with independent-particle optics (12 atoms, 200 k-points, 100-point k-mesh for the optics, 185 bands, k·p interpolation between the k-points): 76 s on 4 vCPUs (AMD EPYC)."]}}